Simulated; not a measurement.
{"formula": "YFeB4", "space_group": "Pbam", "property": "relaxed structure and formation energy", "method": {"name": "r²SCAN", "program": "dft", "known_error": "On magnetic metals in our tests, it missed measured formation enthalpies by 0.08 eV per atom and volumes by 2% on average. Its competing phases and elements may have used any of our builds. Put on one zero, their energies agreed within 0.13 meV per atom in nine of ten, but about one magnetic run in fifty ended in another state."}, "notes": ["A learned potential took the relaxation's first steps, and DFT finished it. No distortion of lower symmetry was looked for, except any that an order of spins or orbitals brings, so the crystal may be unstable against one.", "The hull is built from a list of measured and predicted phases of these elements, in the same method. Most of those were relaxed by a learned potential and then loosely by DFT, which in a few left the potential's cell as it was.", "In our tests the cohesive energies of 22 transition metals missed by 0.4 eV per atom on average, and a compound carries its elements' errors in proportion.", "The states at the Fermi level are averaged over about 0.1 eV.", "A label such as B1 counts that element's sites, in the structure's order.", "The formation energy is relative to hcp Y (ferromagnetic in r²SCAN, unlike the real metal; the moments lower that metal by about 40 meV per Y atom), ferromagnetic bcc Fe and α-rhombohedral B.", "The relaxed crystal is itself among the listed phases, one from the Materials Project.", "r²SCAN puts the magnetic metals Cr, Fe and Co too low in energy beside many of their compounds, so one that has been made can seem unstable, most of all where that element is among its competing phases. In our tests, the formation energies of CoSb, Co₂P, Zr₂Co, HfCo₂, FeGe, FeSi and Cr₃Si lay about 0.1 to 0.2 eV per atom above measured ones, but those of Pt's alloys with Cr or Fe (CrPt₃, FePt, FePt₃ and Fe₃Pt) lay about as far below.", "r²SCAN can give a metal moments that are too large, or that the real one lacks, and can choose the wrong order."], "caution": "Some of these results are doubtful; see the notes after them.", "structure": {"cell": {"a": 5.894, "b": 11.407, "c": 3.418}, "sites": [["Y", "4g", 0.1266, 0.15, 0], ["Fe", "4g", 0.1275, 0.4155, 0], ["B", "4h", 0.0228, 0.6907, 0.5], ["B", "4h", 0.1125, 0.5465, 0.5], ["B", "4h", 0.1395, 0.9675, 0.5], ["B", "4h", 0.2189, 0.8166, 0.5]], "relaxed_in": "r²SCAN", "before_relaxation": {"source": "a calculated one from the Materials Project", "space_group": "Pbam", "cell": {"a": 5.895, "b": 11.415, "c": 3.417}, "sites": [["Y", "4g", 0.1269, 0.1504, 0], ["Fe", "4g", 0.1285, 0.4163, 0], ["B", "4h", 0.0227, 0.6904, 0.5], ["B", "4h", 0.1123, 0.5465, 0.5], ["B", "4h", 0.1389, 0.9671, 0.5], ["B", "4h", 0.2193, 0.8167, 0.5]]}}, "values": {"formation_energy_eV_per_atom": -0.586, "energy_above_hull_meV_per_atom": 0, "cohesive_energy_eV_per_atom": 6.18, "band_gap_eV": 0.0, "states_at_fermi_level_per_eV_per_atom": 0.2, "unenhanced_sommerfeld_coefficient_mJ_per_K2_per_mol_of_atoms": 0.47, "density_g_per_cm3": 5.43, "volume_Å3_per_atom": 9.57, "magnetic_order": "antiferromagnetic", "kind_of_order_is_decided_in_this_method": false, "net_moment_μB_per_formula_unit": 0.0, "dimensions_of_bonding": 3, "is_polar": false, "nearest_neighbours_Å": {"B–B": 1.7, "Fe–B": 2.24, "Y–B": 2.58}, "neighbours": {"Y": "14 B at 2.58 to 2.72 Å, 4 Fe (1 at 3.03, 2 at 3.04 and 1 at 3.05 Å) and 2 Y at 3.42 Å", "Fe": "10 B (2 at 2.24, 2 at 2.26 and 6 at 2.27 Å), 1 Fe at 2.44 Å and 4 Y (1 at 3.03, 2 at 3.04 and 1 at 3.05 Å)", "B1": "3 B (1 at 1.73, 1 at 1.79 and 1 at 1.84 Å), 2 Fe at 2.27 Å and 4 Y (2 at 2.65 and 2 at 2.72 Å)", "B2": "3 B (1 at 1.70, 1 at 1.72 and 1 at 1.73 Å), 4 Fe (2 at 2.26 and 2 at 2.27 Å) and 2 Y at 2.58 Å", "B3": "3 B (1 at 1.72, 1 at 1.78 and 1 at 1.80 Å), 2 Fe at 2.27 Å and 4 Y (2 at 2.68 and 2 at 2.69 Å)", "B4": "3 B (1 at 1.78, 1 at 1.79 and 1 at 1.84 Å), 2 Fe at 2.24 Å and 4 Y (2 at 2.69 and 2 at 2.71 Å)"}, "lowest_mixture_of_other_formulas": [{"formula": "Y4FeB14", "space_group": "P4/mnc", "share_of_atoms": 0.633, "formation_energy_eV_per_atom": -0.641, "structure_is_by_analogy": true}, {"formula": "Fe2B", "space_group": "I4/mcm", "share_of_atoms": 0.2, "formation_energy_eV_per_atom": -0.243, "structure_is_from": "the Materials Project"}, {"formula": "YB4", "space_group": "P4/mbm", "share_of_atoms": 0.167, "formation_energy_eV_per_atom": -0.66, "structure_is_from": "the Materials Project"}], "energy_above_that_mixture_meV_per_atom": -21}, "notes_on_the_results": {"notes": ["Learned potentials relaxed some other structures of this formula and put them higher, and DFT didn't calculate them. The nearest is in space group I4/mmm, and is estimated to lie about 70 meV per atom higher.", "The magnetic order is undecided, since the lowest states are too close to rank with confidence."]}, "run_times": {"relaxation_and_ground_state": ["The learned potential PET-OMat, first guess at the structure, which DFT may not use (24 atoms): 10 s on 4 vCPUs (AMD EPYC).", "r²SCAN single point, 3 runs (24 atoms, spin-polarised): from 17 s (48 k-points) to 50 s (180 k-points, light settings) on 4 vCPUs, summing to 99 s.", "r²SCAN single point, 9 runs (light settings): from 5 s (24 atoms, 216 k-points) to 71 s (48 atoms, 108 k-points, spin-polarised) on 16 vCPUs, summing to 3.0 min.", "r²SCAN single point, 3 runs (spin-polarised): from 3 s (24 atoms, 180 k-points, light settings) to 4 s (48 atoms, 108 k-points, light settings) on one H100 GPU, summing to 10 s.", "r²SCAN relaxation (24 atoms, 180 k-points, spin-polarised, 7 steps): 41 s on 16 vCPUs (Intel Xeon).", "r²SCAN relaxation (24 atoms, 180 k-points, 6 steps): 4 s on one H100 GPU.", "r²SCAN single point, 3 runs (spin-polarised, light settings): from 81 s (48 atoms, 108 k-points) to 4.8 min (24 atoms, 216 k-points) on 16 vCPUs, summing to 9.3 min.", "r²SCAN single point (48 atoms, 108 k-points, spin-polarised, light settings): 2.4 min on one H100 GPU.", "r²SCAN single point, 8 runs (spin-polarised): from 16 s (24 atoms, 216 k-points, light settings) to 54 s (48 atoms, 96 k-points, light settings) on 16 vCPUs (AMD EPYC), summing to 4.4 min.", "r²SCAN relaxation, 5 runs (24 atoms, spin-polarised): from 19 s (180 k-points, 2 steps) to 53 s (162 k-points, 7 steps) on 16 vCPUs (AMD EPYC), summing to 2.9 min.", "r²SCAN single point with band energies (24 atoms, 360 k-points, bands at 256 k-points, spin-polarised): 48 s on 16 vCPUs (AMD EPYC).", "Together these used 5.8 vCPU-hours and 2.7 min of an H100."]}}